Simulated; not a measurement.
{"material": "amorphous Nb₀.₉Zr₀.₁O₂.₄₅ on GaSb", "family": "amorphous insulators on silicon, germanium and other cubic channels", "design": {"channel": "GaSb", "host": "Nb", "guest": "Zr", "share": 0.1, "nitrogen": 0}, "what": "one periodic stack of amorphous Nb₀.₉Zr₀.₁O₂.₄₅ and GaSb(001), with two interfaces", "formula": "Ga48Nb38Zr4O115Sb40", "method": "A stack is periodic, with two abrupt interfaces on GaSb(001), and has no native oxide, interlayer, hydrogen or fixed charge. Both of the channel's faces end in Ga. The insulator has just enough extra anions to take the electrons of the faces' cut bonds. The insulator was melted and quenched between the faces by the learned potential PET-MAD, with every mass set to 25 u, under restraints that keep the channel whole, its back bonds free of anions, the anions apart and the film unpolarised. Then r²SCAN relaxed it for up to about eight steps at one k-point, with the channel's inner planes held, and lined up the two sides by the potentials at their atoms. The insulator's edges are medians over 6 cells of the glass alone, which PET-MAD quenched and r²SCAN relaxed. They are from PBE0 with 1/ε∞ of exact exchange, in one snapshot of PET-MAD's zero-point and 300 K vibrations. The channel's edges are HSE06's at r²SCAN's lattice, with the valence edge raised as spin–orbit coupling raises r²SCAN's. The code is our DFT code, but for the channel's lattice and spin–orbit shift and the glass's ε∞, which are VASP's.", "check_against_measurements": {"summary": "This method failed its check, against internal photoemission from one group on 12 channels and photoemission from seven groups on silicon. Between channels, a change in the insulator's conduction edge over the channel's valence edge was 0.68 eV off (root mean square), where 0.5 was allowed and predicting no change gives 0.70. A change of insulator was 0.69 eV off for electrons, against 0.64, and 0.87 for holes, against 0.92. Without silica, both were about twice as far off as predicting no change. Against internal photoemission, the conduction edges of insulators other than silica lay 0.5 eV too low on silicon, on average, and 0.5 eV too high on germanium. Barriers for holes were 0.7 eV too high on average, and Al₂O₃'s and HfO₂'s on silicon 0.9 to 2.3 eV too high. Nine of the alloy channels weren't compared, SiGe among them. The channel's gap, which the barrier for electrons subtracts, is unchecked, as are the density, the permittivity and the bonds.", "properties": {}}, "caveats": ["The potential feels no long-range field, and it sets where the ions near the interface end up, and so the interface's dipole. Melting eight pairs again in r²SCAN moved their mean barriers by up to 0.7 eV, and the standard errors leave that out.", "A stack has a gap if r²SCAN gives it over 0.3 eV at its one k-point. The others are averaged in, and the mean is unsound if they are the majority.", "By our own rule, a cell is partly crystallised if its cations' strongest Bragg peak is over half a perfect crystal's. Glassy ones have 0.15 to 0.4 of it, and some lie between.", "The hybrid's gaps of these glasses can miss those of real films by about 2 eV either way. Silica's is 9.9 eV against a measured 8.9 (Afanas'ev and Stesmans, 2000)."], "this_stack": {"electron_barrier_ev": 0.317, "hole_barrier_ev": 4.546, "r2scan_gap_at_one_k_point_ev": 0.138}, "mean_of_all_stacks": {"electron_barrier_ev": 0.747, "hole_barrier_ev": 4.116, "percent_with_a_gap": 80.0}, "partly_crystallised": false, "strongest_bragg_peak_of_the_cations": 0.212, "mean_atom_of_the_channel_faces": {"bonds_to_insulator_anions": 2.062, "bonds_to_insulator_cations": 0.062, "bonds_along_the_face": 0.0, "share_with_under_four_bonds": 0.062}, "largest_force_left_ev_angstrom": 0.245, "quench_ps": 13.8, "structure_from_learned_potential": {"lattice_angstrom": [[12.272, 0.0, 0.0], [0.0, 12.272, 0.0], [0.0, 0.0, 38.129]], "sites_fractional": [["Ga", 0.0644, 0.0328, 0.4097], ["Ga", 0.2247, 0.227, 0.3875], ["Ga", 0.0076, 0.5184, 0.3963], ["Ga", 0.1976, 0.7172, 0.3992], ["Ga", 0.5374, 0.0329, 0.4038], ["Ga", 0.7231, 0.2286, 0.3987], ["Ga", 0.5082, 0.523, 0.4068], ["Ga", 0.7108, 0.6942, 0.4127], ["Sb", 0.122, 0.3847, 0.3581], ["Sb", 0.3817, 0.1163, 0.361], ["Sb", 0.118, 0.878, 0.3613], ["Sb", 0.3657, 0.625, 0.3649], ["Sb", 0.6197, 0.3857, 0.3642], ["Sb", 0.8899, 0.1209, 0.37], ["Sb", 0.626, 0.8597, 0.3712], ["Sb", 0.8579, 0.624, 0.3606], ["Ga", 0.994, 0.2445, 0.3235], ["Ga", 0.2491, 0.9966, 0.3215], ["Ga", 0.9906, 0.7499, 0.3221], ["Ga", 0.2549, 0.5035, 0.3206], ["Ga", 0.5022, 0.2525, 0.3231], ["Ga", 0.7517, 0.9994, 0.3295], ["Ga", 0.4983, 0.7513, 0.3254], ["Ga", 0.7448, 0.496, 0.3208], ["Sb", 0.125, 0.125, 0.2816], ["Sb", 0.375, 0.375, 0.2816], ["Sb", 0.125, 0.625, 0.2816], ["Sb", 0.375, 0.875, 0.2816], ["Sb", 0.625, 0.125, 0.2816], ["Sb", 0.875, 0.375, 0.2816], ["Sb", 0.625, 0.625, 0.2816], ["Sb", 0.875, 0.875, 0.2816], ["Ga", 0.0, 0.0, 0.2414], ["Ga", 0.25, 0.25, 0.2414], ["Ga", 0.0, 0.5, 0.2414], ["Ga", 0.25, 0.75, 0.2414], ["Ga", 0.5, 0.0, 0.2414], ["Ga", 0.75, 0.25, 0.2414], ["Ga", 0.5, 0.5, 0.2414], ["Ga", 0.75, 0.75, 0.2414], ["Sb", 0.125, 0.375, 0.2012], ["Sb", 0.375, 0.125, 0.2012], ["Sb", 0.125, 0.875, 0.2012], ["Sb", 0.375, 0.625, 0.2012], ["Sb", 0.625, 0.375, 0.2012], ["Sb", 0.875, 0.125, 0.2012], ["Sb", 0.625, 0.875, 0.2012], ["Sb", 0.875, 0.625, 0.2012], ["Ga", 0.0, 0.25, 0.1609], ["Ga", 0.25, 0.0, 0.1609], ["Ga", 0.0, 0.75, 0.1609], ["Ga", 0.25, 0.5, 0.1609], ["Ga", 0.5, 0.25, 0.1609], ["Ga", 0.75, 0.0, 0.1609], ["Ga", 0.5, 0.75, 0.1609], ["Ga", 0.75, 0.5, 0.1609], ["Sb", 0.125, 0.125, 0.1207], ["Sb", 0.375, 0.375, 0.1207], ["Sb", 0.125, 0.625, 0.1207], ["Sb", 0.375, 0.875, 0.1207], ["Sb", 0.625, 0.125, 0.1207], ["Sb", 0.875, 0.375, 0.1207], ["Sb", 0.625, 0.625, 0.1207], ["Sb", 0.875, 0.875, 0.1207], ["Ga", 0.01, 0.9921, 0.0787], ["Ga", 0.2446, 0.2573, 0.0825], ["Ga", 0.9924, 0.5068, 0.0811], ["Ga", 0.2522, 0.7475, 0.0777], ["Ga", 0.4983, 0.0037, 0.0798], ["Ga", 0.7489, 0.2495, 0.0799], ["Ga", 0.5012, 0.4923, 0.0772], ["Ga", 0.7481, 0.7518, 0.0808], ["Sb", 0.0925, 0.3516, 0.0474], ["Sb", 0.3822, 0.1489, 0.0427], ["Sb", 0.1417, 0.8803, 0.0328], ["Sb", 0.3548, 0.5994, 0.038], ["Sb", 0.6381, 0.3743, 0.0354], ["Sb", 0.867, 0.1078, 0.0432], ["Sb", 0.6097, 0.8626, 0.0411], ["Sb", 0.885, 0.6453, 0.0415], ["Ga", 0.9502, 0.2393, 0.9965], ["Ga", 0.2915, 0.0227, 0.9963], ["Ga", 0.0696, 0.7117, 0.9919], ["Ga", 0.1967, 0.4683, 0.0028], ["Ga", 0.5033, 0.2563, 0.9931], ["Ga", 0.7629, 0.9599, 0.0035], ["Ga", 0.5006, 0.7127, 0.0022], ["Ga", 0.7249, 0.5546, 0.0035], ["O", 0.1777, 0.4544, 0.7116], ["O", 0.8573, 0.4735, 0.8204], ["Nb", 0.9371, 0.7025, 0.78], ["O", 0.9385, 0.0344, 0.7673], ["O", 0.117, 0.1571, 0.8213], ["Nb", 0.386, 0.425, 0.9322], ["Nb", 0.6536, 0.1432, 0.7568], ["Nb", 0.8351, 0.9745, 0.8106], ["O", 0.7018, 0.4438, 0.7752], ["O", 0.55, 0.4153, 0.9195], ["O", 0.7213, 0.0221, 0.7839], ["Nb", 0.1458, 0.5588, 0.8175], ["Nb", 0.5535, 0.386, 0.5415], ["Nb", 0.1584, 0.8465, 0.4723], ["Nb", 0.2766, 0.6935, 0.6124], ["O", 0.3823, 0.5812, 0.6161], ["O", 0.7599, 0.7519, 0.9109], ["Zr", 0.2347, 0.0157, 0.8349], ["O", 0.5694, 0.4033, 0.84], ["O", 0.1069, 0.9729, 0.4524], ["Nb", 0.2655, 0.8657, 0.687], ["O", 0.5632, 0.444, 0.6483], ["O", 0.1943, 0.6496, 0.8534], ["O", 0.8499, 0.8612, 0.9793], ["O", 0.4734, 0.8466, 0.7943], ["O", 0.646, 0.0384, 0.9021], ["Zr", 0.5019, 0.5568, 0.4865], ["Nb", 0.4234, 0.9462, 0.7639], ["O", 0.33, 0.782, 0.6517], ["O", 0.9652, 0.6904, 0.955], ["Nb", 0.9487, 0.5129, 0.9563], ["O", 0.4372, 0.3818, 0.9755], ["O", 0.0184, 0.7246, 0.7399], ["O", 0.529, 0.0737, 0.4501], ["O", 0.0194, 0.7866, 0.554], ["O", 0.9716, 0.4902, 0.908], ["O", 0.8408, 0.5111, 0.6328], ["Nb", 0.8683, 0.4575, 0.7722], ["Nb", 0.1087, 0.7823, 0.8656], ["O", 0.4202, 0.6868, 0.5092], ["O", 0.3914, 0.462, 0.8798], ["Nb", 0.9501, 0.6406, 0.4597], ["O", 0.7016, 0.2405, 0.4464], ["Nb", 0.8557, 0.2846, 0.6993], ["O", 0.4532, 0.4233, 0.7864], ["O", 0.4417, 0.6351, 0.8264], ["O", 0.1231, 0.8851, 0.6612], ["O", 0.6284, 0.4846, 0.5126], ["Nb", 0.442, 0.7836, 0.8477], ["O", 0.3269, 0.5651, 0.9391], ["O", 0.5777, 0.2731, 0.7436], ["O", 0.7797, 0.1718, 0.7267], ["Nb", 0.9159, 0.4264, 0.8646], ["O", 0.5291, 0.224, 0.8766], ["Nb", 0.3101, 0.7194, 0.9345], ["O", 0.2917, 0.0043, 0.6692], ["O", 0.9306, 0.3021, 0.7777], ["O", 0.7634, 0.4307, 0.8803], ["O", 0.2707, 0.1104, 0.9551], ["O", 0.0213, 0.7798, 0.4664], ["O", 0.1363, 0.1594, 0.4162], ["O", 0.0875, 0.1522, 0.7465], ["Nb", 0.0585, 0.6572, 0.5441], ["O", 0.1494, 0.9328, 0.7266], ["O", 0.1083, 0.2369, 0.9041], ["O", 0.2145, 0.643, 0.5654], ["O", 0.9154, 0.1091, 0.901], ["O", 0.1233, 0.0319, 0.8773], ["O", 0.1952, 0.7353, 0.9652], ["O", 0.803, 0.5331, 0.9614], ["O", 0.0025, 0.3029, 0.6916], ["Nb", 0.5903, 0.3573, 0.7868], ["O", 0.8286, 0.4107, 0.7223], ["O", 0.6659, 0.392, 0.58], ["O", 0.818, 0.9482, 0.9195], ["O", 0.3348, 0.7974, 0.5782], ["O", 0.936, 0.7213, 0.641], ["Nb", 0.1271, 0.5933, 0.7273], ["O", 0.2628, 0.8801, 0.5103], ["Nb", 0.0085, 0.1707, 0.7857], ["O", 0.5794, 0.8326, 0.8602], ["O", 0.4026, 0.7263, 0.8903], ["O", 0.8779, 0.8371, 0.7914], ["O", 0.1827, 0.214, 0.6625], ["O", 0.9604, 0.6031, 0.5073], ["O", 0.2265, 0.383, 0.9611], ["Nb", 0.6217, 0.1591, 0.4788], ["O", 0.0113, 0.5245, 0.7671], ["O", 0.597, 0.6184, 0.4342], ["O", 0.5357, 0.0461, 0.7477], ["O", 0.1308, 0.0614, 0.6076], ["O", 0.9438, 0.5006, 0.4398], ["O", 0.0046, 0.5733, 0.584], ["O", 0.4483, 0.3667, 0.5872], ["Nb", 0.4171, 0.4877, 0.8327], ["O", 0.3261, 0.1252, 0.8619], ["O", 0.9814, 0.8058, 0.8923], ["O", 0.0769, 0.436, 0.6385], ["O", 0.3327, 0.2824, 0.9163], ["Nb", 0.0201, 0.0023, 0.723], ["O", 0.4314, 0.4582, 0.5236], ["O", 0.4406, 0.4781, 0.4475], ["O", 0.1457, 0.66, 0.6322], ["O", 0.0816, 0.5566, 0.9862], ["O", 0.7106, 0.0722, 0.4992], ["Zr", 0.7126, 0.4144, 0.6277], ["O", 0.0185, 0.6792, 0.8216], ["O", 0.5928, 0.8664, 0.9356], ["O", 0.7196, 0.239, 0.908], ["O", 0.8527, 0.1798, 0.9636], ["O", 0.6362, 0.1194, 0.382], ["Nb", 0.6327, 0.3504, 0.8861], ["O", 0.055, 0.4632, 0.8408], ["O", 0.8224, 0.6143, 0.7675], ["Nb", 0.1485, 0.36, 0.6717], ["Nb", 0.5349, 0.003, 0.951], ["Nb", 0.4225, 0.4383, 0.6278], ["Nb", 0.3008, 0.7471, 0.5319], ["O", 0.3686, 0.8671, 0.7258], ["Nb", 0.1855, 0.2349, 0.9464], ["Nb", 0.4165, 0.1578, 0.8989], ["O", 0.3415, 0.8951, 0.8475], ["O", 0.6866, 0.0432, 0.9688], ["Zr", 0.0216, 0.7704, 0.6826], ["O", 0.8153, 0.6959, 0.4482], ["O", 0.923, 0.0908, 0.8292], ["Nb", 0.0271, 0.1432, 0.8719], ["O", 0.7744, 0.9221, 0.8506], ["O", 0.6103, 0.6291, 0.9878], ["O", 0.4357, 0.0101, 0.9122], ["O", 0.1962, 0.6126, 0.7715], ["O", 0.305, 0.3904, 0.6542], ["O", 0.9533, 0.3778, 0.9764], ["O", 0.3126, 0.019, 0.7865], ["Nb", 0.1493, 0.0623, 0.6517], ["O", 0.5076, 0.1691, 0.9519], ["O", 0.9324, 0.8885, 0.7061], ["O", 0.0843, 0.1959, 0.9787], ["O", 0.651, 0.2151, 0.801], ["O", 0.1728, 0.6963, 0.5057], ["O", 0.1265, 0.8838, 0.8306], ["O", 0.248, 0.7886, 0.4392], ["O", 0.0818, 0.6362, 0.4176], ["O", 0.0149, 0.079, 0.6804], ["O", 0.2696, 0.4654, 0.8203], ["O", 0.5618, 0.2556, 0.5175], ["Nb", 0.9815, 0.5779, 0.6327], ["Nb", 0.7809, 0.1126, 0.9282], ["O", 0.0169, 0.5935, 0.6872], ["Nb", 0.8791, 0.8056, 0.9333], ["O", 0.4356, 0.9724, 0.9855], ["O", 0.1885, 0.7136, 0.7031], ["O", 0.9399, 0.2847, 0.8598], ["Nb", 0.6806, 0.8901, 0.8943], ["O", 0.4176, 0.7633, 0.9637], ["O", 0.2071, 0.805, 0.9007], ["O", 0.7783, 0.2939, 0.6573]]}, "structure_after_r2scan": {"lattice_angstrom": [[12.272, 0.0, 0.0], [0.0, 12.272, 0.0], [0.0, 0.0, 38.129]], "sites_fractional": [["Ga", 0.0611, 0.0332, 0.4076], ["Ga", 0.2274, 0.2263, 0.3882], ["Ga", 0.0112, 0.5166, 0.393], ["Ga", 0.2009, 0.7203, 0.3971], ["Ga", 0.5381, 0.0332, 0.4031], ["Ga", 0.7254, 0.2251, 0.3978], ["Ga", 0.5142, 0.5232, 0.4047], ["Ga", 0.7207, 0.6955, 0.4099], ["Sb", 0.1285, 0.383, 0.3572], ["Sb", 0.3823, 0.1151, 0.3612], ["Sb", 0.1174, 0.8789, 0.3604], ["Sb", 0.3687, 0.6262, 0.3647], ["Sb", 0.623, 0.3831, 0.364], ["Sb", 0.8905, 0.1218, 0.3691], ["Sb", 0.628, 0.8607, 0.3714], ["Sb", 0.8601, 0.6224, 0.3589], ["Ga", 0.996, 0.2457, 0.3228], ["Ga", 0.2493, 0.9972, 0.321], ["Ga", 0.9919, 0.7503, 0.3212], ["Ga", 0.2579, 0.5056, 0.32], ["Ga", 0.5016, 0.2523, 0.3229], ["Ga", 0.7517, 0.9997, 0.3289], ["Ga", 0.5004, 0.753, 0.325], ["Ga", 0.7441, 0.4947, 0.3199], ["Sb", 0.125, 0.125, 0.2816], ["Sb", 0.375, 0.375, 0.2816], ["Sb", 0.125, 0.625, 0.2816], ["Sb", 0.375, 0.875, 0.2816], ["Sb", 0.625, 0.125, 0.2816], ["Sb", 0.875, 0.375, 0.2816], ["Sb", 0.625, 0.625, 0.2816], ["Sb", 0.875, 0.875, 0.2816], ["Ga", 0.0, 0.0, 0.2414], ["Ga", 0.25, 0.25, 0.2414], ["Ga", 0.0, 0.5, 0.2414], ["Ga", 0.25, 0.75, 0.2414], ["Ga", 0.5, 0.0, 0.2414], ["Ga", 0.75, 0.25, 0.2414], ["Ga", 0.5, 0.5, 0.2414], ["Ga", 0.75, 0.75, 0.2414], ["Sb", 0.125, 0.375, 0.2012], ["Sb", 0.375, 0.125, 0.2012], ["Sb", 0.125, 0.875, 0.2012], ["Sb", 0.375, 0.625, 0.2012], ["Sb", 0.625, 0.375, 0.2012], ["Sb", 0.875, 0.125, 0.2012], ["Sb", 0.625, 0.875, 0.2012], ["Sb", 0.875, 0.625, 0.2012], ["Ga", 0.0, 0.25, 0.1609], ["Ga", 0.25, 0.0, 0.1609], ["Ga", 0.0, 0.75, 0.1609], ["Ga", 0.25, 0.5, 0.1609], ["Ga", 0.5, 0.25, 0.1609], ["Ga", 0.75, 0.0, 0.1609], ["Ga", 0.5, 0.75, 0.1609], ["Ga", 0.75, 0.5, 0.1609], ["Sb", 0.125, 0.125, 0.1207], ["Sb", 0.375, 0.375, 0.1207], ["Sb", 0.125, 0.625, 0.1207], ["Sb", 0.375, 0.875, 0.1207], ["Sb", 0.625, 0.125, 0.1207], ["Sb", 0.875, 0.375, 0.1207], ["Sb", 0.625, 0.625, 0.1207], ["Sb", 0.875, 0.875, 0.1207], ["Ga", 0.0133, 0.9888, 0.0787], ["Ga", 0.2435, 0.2561, 0.0821], ["Ga", 0.9889, 0.5103, 0.0817], ["Ga", 0.254, 0.7495, 0.0768], ["Ga", 0.4962, 0.0046, 0.0792], ["Ga", 0.7533, 0.2461, 0.0803], ["Ga", 0.5028, 0.4909, 0.0782], ["Ga", 0.749, 0.7532, 0.0811], ["Sb", 0.0976, 0.3634, 0.0458], ["Sb", 0.3822, 0.155, 0.0402], ["Sb", 0.1444, 0.8809, 0.0292], ["Sb", 0.3666, 0.6048, 0.0368], ["Sb", 0.6426, 0.3747, 0.0363], ["Sb", 0.8785, 0.1124, 0.0428], ["Sb", 0.6122, 0.864, 0.0402], ["Sb", 0.8874, 0.6489, 0.0403], ["Ga", 0.9857, 0.2404, 0.9975], ["Ga", 0.2886, 0.0385, 0.9914], ["Ga", 0.0689, 0.7085, 0.9902], ["Ga", 0.2112, 0.4812, 0.0035], ["Ga", 0.5082, 0.2666, 0.9936], ["Ga", 0.7662, 0.9682, 0.0064], ["Ga", 0.5216, 0.7071, 0.0], ["Ga", 0.7365, 0.5463, 0.0036], ["O", 0.1886, 0.4799, 0.7048], ["O", 0.878, 0.4837, 0.8136], ["Nb", 0.9121, 0.7135, 0.7729], ["O", 0.9377, 0.0369, 0.7692], ["O", 0.1236, 0.1565, 0.8191], ["Nb", 0.3995, 0.4358, 0.9293], ["Nb", 0.6622, 0.1491, 0.7548], ["Nb", 0.8326, 0.9783, 0.8108], ["O", 0.7007, 0.4445, 0.771], ["O", 0.5658, 0.4335, 0.9155], ["O", 0.7154, 0.0338, 0.7886], ["Nb", 0.1435, 0.6072, 0.8219], ["Nb", 0.5729, 0.3919, 0.538], ["Nb", 0.166, 0.8527, 0.4703], ["Nb", 0.2849, 0.7005, 0.609], ["O", 0.3905, 0.5896, 0.618], ["O", 0.7731, 0.7665, 0.9111], ["Zr", 0.2423, 0.0302, 0.8287], ["O", 0.5819, 0.4045, 0.8381], ["O", 0.1104, 0.9768, 0.4506], ["Nb", 0.2542, 0.8816, 0.6838], ["O", 0.5808, 0.4442, 0.6459], ["O", 0.161, 0.7064, 0.8596], ["O", 0.8549, 0.8687, 0.9813], ["O", 0.4745, 0.8533, 0.7906], ["O", 0.656, 0.0516, 0.9034], ["Zr", 0.5232, 0.5619, 0.4824], ["Nb", 0.4316, 0.9531, 0.7595], ["O", 0.3191, 0.8032, 0.648], ["O", 0.9628, 0.6851, 0.9525], ["Nb", 0.9716, 0.4985, 0.9509], ["O", 0.454, 0.392, 0.9717], ["O", 0.9976, 0.7329, 0.7335], ["O", 0.5296, 0.0736, 0.4495], ["O", 0.0427, 0.797, 0.5449], ["O", 0.9642, 0.4951, 0.9008], ["O", 0.8506, 0.5157, 0.6287], ["Nb", 0.8659, 0.455, 0.7632], ["Nb", 0.1323, 0.8546, 0.8763], ["O", 0.4384, 0.6927, 0.505], ["O", 0.4058, 0.4689, 0.876], ["Nb", 0.9595, 0.6406, 0.4557], ["O", 0.7091, 0.2337, 0.4458], ["Nb", 0.8819, 0.2658, 0.6931], ["O", 0.4525, 0.4288, 0.7875], ["O", 0.4882, 0.6512, 0.8267], ["O", 0.104, 0.9074, 0.6594], ["O", 0.65, 0.482, 0.5076], ["Nb", 0.4534, 0.7983, 0.8469], ["O", 0.3391, 0.5732, 0.9347], ["O", 0.5736, 0.2699, 0.7439], ["O", 0.7852, 0.1639, 0.7247], ["Nb", 0.9225, 0.4261, 0.8566], ["O", 0.5219, 0.2317, 0.8812], ["Nb", 0.32, 0.7312, 0.9342], ["O", 0.271, 0.0216, 0.6653], ["O", 0.9185, 0.3053, 0.7766], ["O", 0.7803, 0.3915, 0.8704], ["O", 0.2854, 0.1337, 0.946], ["O", 0.0353, 0.7778, 0.4641], ["O", 0.1241, 0.1645, 0.4127], ["O", 0.0669, 0.1684, 0.7459], ["Nb", 0.0743, 0.6629, 0.5382], ["O", 0.1358, 0.9573, 0.7242], ["O", 0.1134, 0.2459, 0.9022], ["O", 0.2286, 0.6478, 0.5627], ["O", 0.9111, 0.1391, 0.8971], ["O", 0.1203, 0.0304, 0.8779], ["O", 0.1985, 0.7257, 0.962], ["O", 0.8357, 0.4909, 0.9676], ["O", 0.0157, 0.3322, 0.6877], ["Nb", 0.5927, 0.3607, 0.7868], ["O", 0.827, 0.3837, 0.7178], ["O", 0.6817, 0.3938, 0.5784], ["O", 0.8285, 0.9654, 0.9218], ["O", 0.352, 0.7982, 0.575], ["O", 0.9348, 0.7341, 0.635], ["Nb", 0.1182, 0.6044, 0.7233], ["O", 0.2754, 0.8812, 0.508], ["Nb", 0.001, 0.1804, 0.7882], ["O", 0.5815, 0.8589, 0.8623], ["O", 0.4001, 0.7332, 0.8864], ["O", 0.8474, 0.844, 0.7852], ["O", 0.1726, 0.2267, 0.6578], ["O", 0.9768, 0.6032, 0.5037], ["O", 0.2416, 0.3959, 0.9626], ["Nb", 0.6258, 0.1555, 0.4778], ["O", 0.9957, 0.5154, 0.7471], ["O", 0.6078, 0.6175, 0.4319], ["O", 0.5498, 0.0436, 0.7446], ["O", 0.1049, 0.0781, 0.6065], ["O", 0.9482, 0.5006, 0.4369], ["O", 0.0128, 0.5889, 0.5793], ["O", 0.4617, 0.3816, 0.5854], ["Nb", 0.4327, 0.5108, 0.8309], ["O", 0.3206, 0.1287, 0.864], ["O", 0.0042, 0.8431, 0.9016], ["O", 0.0914, 0.4532, 0.6328], ["O", 0.3288, 0.304, 0.9138], ["Nb", 0.0033, 0.0184, 0.7229], ["O", 0.4533, 0.4695, 0.5223], ["O", 0.4532, 0.4783, 0.4469], ["O", 0.1502, 0.6741, 0.627], ["O", 0.0866, 0.5537, 0.9838], ["O", 0.7104, 0.0648, 0.4984], ["Zr", 0.7299, 0.4103, 0.6257], ["O", 0.0017, 0.6808, 0.8096], ["O", 0.6063, 0.8788, 0.9372], ["O", 0.7163, 0.2504, 0.9168], ["O", 0.8803, 0.1846, 0.9647], ["O", 0.6362, 0.1188, 0.3809], ["Nb", 0.6323, 0.3421, 0.8856], ["O", 0.0749, 0.4919, 0.8393], ["O", 0.8109, 0.6109, 0.7606], ["Nb", 0.1602, 0.3781, 0.6663], ["Nb", 0.5425, 0.0153, 0.9522], ["Nb", 0.4379, 0.4453, 0.6265], ["Nb", 0.3182, 0.749, 0.528], ["O", 0.3615, 0.886, 0.7208], ["Nb", 0.1842, 0.2598, 0.946], ["Nb", 0.4008, 0.1592, 0.9034], ["O", 0.3448, 0.9035, 0.8437], ["O", 0.6941, 0.0588, 0.9715], ["Zr", 0.0089, 0.7859, 0.679], ["O", 0.8256, 0.7003, 0.4456], ["O", 0.9247, 0.0948, 0.829], ["Nb", 0.0324, 0.1538, 0.8712], ["O", 0.7877, 0.9226, 0.8522], ["O", 0.6307, 0.6251, 0.9827], ["O", 0.4464, 0.0165, 0.9119], ["O", 0.1687, 0.6241, 0.7688], ["O", 0.3185, 0.389, 0.6509], ["O", 0.0208, 0.3562, 0.9597], ["O", 0.3304, 0.0359, 0.7831], ["Nb", 0.1269, 0.0789, 0.6502], ["O", 0.5102, 0.1758, 0.9529], ["O", 0.9202, 0.9064, 0.7033], ["O", 0.1181, 0.1792, 0.9808], ["O", 0.6658, 0.2262, 0.7993], ["O", 0.1945, 0.6919, 0.5018], ["O", 0.1339, 0.9062, 0.8282], ["O", 0.2529, 0.7962, 0.4364], ["O", 0.0849, 0.6364, 0.4149], ["O", 0.9877, 0.1139, 0.6817], ["O", 0.2871, 0.5449, 0.8208], ["O", 0.571, 0.2593, 0.5156], ["Nb", 0.9869, 0.5927, 0.6274], ["Nb", 0.7905, 0.1244, 0.9327], ["O", 0.0174, 0.6091, 0.6803], ["Nb", 0.8881, 0.8147, 0.937], ["O", 0.4342, 0.9803, 0.9828], ["O", 0.1732, 0.7394, 0.7002], ["O", 0.9806, 0.2918, 0.8457], ["Nb", 0.6925, 0.906, 0.8963], ["O", 0.4301, 0.7632, 0.9631], ["O", 0.2417, 0.8571, 0.9089], ["O", 0.8055, 0.2837, 0.6519]]}, "definitions": "The barrier for holes is the channel's valence edge less the insulator's, and that for electrons is the insulator's conduction edge less the channel's. By our own rule, the glass's valence edge passes over one filled level for every 20 anions, which in oxides usually puts it 0.2 to 0.7 eV under the highest, and with nitrogen can put it further. Its conduction edge passes over up to as many empty levels that are spread over fewer than ten atoms.", "run_times": ["r²SCAN and HSE06 on the channel's crystal in our DFT code (8 atoms): 64 s on 16 vCPUs (AMD EPYC).", "melt, quench and vibrations of the glass with PET-MAD, 6 runs (100 atoms): 1,898 to 2,114 s each on 4 vCPUs (AMD EPYC).", "r²SCAN relaxation of the glass in our DFT code, 6 runs (100 atoms): 199 to 458 s each on 16 vCPUs (AMD EPYC).", "levels of the glass in our DFT code, once with HSE06 and twice with dielectric-dependent PBE0, 6 runs (100 atoms): 321 to 491 s each on 16 vCPUs (AMD EPYC, Intel Xeon).", "melt and quench of the insulator on the channel with PET-MAD, 10 runs (245 atoms): 671 to 1,405 s each on 16 vCPUs (AMD EPYC, Intel Xeon).", "r²SCAN relaxation of the stack in our DFT code, 10 runs (245 atoms): 485 to 828 s each on 16 vCPUs (AMD EPYC, Intel Xeon)."]}